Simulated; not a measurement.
{"formula": "C9H19Cl2N3O5Pt", "space_group": "P-1", "property": "Bader charges", "method": {"name": "r²SCAN+rVV10, with Bader's analysis of the density", "program": "our DFT code", "known_error": "In our tests on over 100 crystals, our DFT code's and VASP's mean charges of an element differed by 0.01 e in the median, and by about 0.3 e at most, in perchlorates, where our DFT code's match a calculation with all the electrons."}, "notes": ["Sites are numbered by element in the order of the structure's list, and are given only where an element's atoms differ by 0.05 e or more.", "A Bader charge is not an oxidation state: in a salt it's usually smaller, and in an alloy it also counts how the atoms share the space.", "Our own script averages the atoms' charges, and gives any maximum of the density on a bond between two like atoms of a non-metal or metalloid to those atoms.", "The values leave out spin–orbit coupling.", "The remaining notes are on the crystal's structure and ground state.", "In a crystal of molecules, the gap in r²SCAN+rVV10 was typically 35 to 45% narrower than by G₀W₀ in our tests."], "values": {"mean_charges_e": {"N": -1.17, "H": 0.19, "Pt": 1.38, "C": 0.61, "O": -1.2, "Cl": -0.45}, "charges_of_unlike_sites_e": {"N1": -1.1, "N2": -1.31, "N3": -1.1, "H1": 0.5, "H2": 0.08, "H3": 0.46, "H4": 0.06, "H5": 0.51, "H6": 0.49, "H7": 0.04, "H8": 0.09, "H9": 0.05, "H10": 0.48, "H11": 0.06, "H12": 0.01, "H13": 0.46, "H14": 0.02, "H15": 0.05, "H16": 0.04, "H17": 0.0, "H18": 0.04, "H19": 0.07, "C1": 0.31, "C2": 1.52, "C3": -0.01, "C4": 1.68, "C5": 0.35, "C6": 0.0, "C7": -0.01, "C8": -0.01, "C9": 1.67, "O1": -1.26, "O2": -1.13, "O3": -1.22, "O4": -1.24, "O5": -1.14}, "mean_basin_volumes_Å3": {"N": 12.8, "H": 5.3, "Pt": 13.3, "C": 7.7, "O": 15.7, "Cl": 29.1}}, "structure": {"cell": {"a": 7.986, "b": 10.053, "c": 10.147, "alpha": 98.35, "beta": 104.53, "gamma": 106.92}, "sites": [["N", "2i", 0.0224, 0.2901, 0.0145], ["N", "2i", 0.1974, 0.9051, 0.4195], ["N", "2i", 0.2166, 0.9658, 0.9356], ["H", "2i", 0.0022, 0.7791, 0.0793], ["H", "2i", 0.0082, 0.7147, 0.2841], ["H", "2i", 0.0585, 0.3917, -0.0005], ["H", "2i", 0.1014, 0.7052, 0.46], ["H", "2i", 0.1022, 0.9794, 0.8722], ["H", "2i", 0.135, 0.2818, 0.0846], ["H", "2i", 0.1468, 0.4939, 0.6095], ["H", "2i", 0.2067, 0.1012, 0.3809], ["H", "2i", 0.237, 0.7139, 0.3441], ["H", "2i", 0.2399, 0.0171, 0.0372], ["H", "2i", 0.2408, 0.9353, 0.6357], ["H", "2i", 0.2865, 0.3003, 0.6282], ["H", "2i", 0.3289, 0.0183, 0.9083], ["H", "2i", 0.3393, 0.5986, 0.5692], ["H", "2i", 0.364, 0.0844, 0.5811], ["H", "2i", 0.3491, 0.4481, 0.2841], ["H", "2i", 0.4024, 0.3723, 0.5119], ["H", "2i", 0.4346, 0.9326, 0.5833], ["H", "2i", 0.4144, 0.5749, 0.1831], ["Pt", "2i", 0.2009, 0.7581, 0.9171], ["C", "2i", 0.1322, 0.75, 0.3738], ["C", "2i", 0.1498, 0.9855, 0.3339], ["C", "2i", 0.2938, 0.5193, 0.6275], ["C", "2i", 0.309, 0.5006, 0.8736], ["C", "2i", 0.3157, 0.9682, 0.5628], ["C", "2i", 0.3732, 0.3977, 0.6102], ["C", "2i", 0.4218, 0.5718, 0.7856], ["C", "2i", 0.463, 0.5164, 0.2573], ["C", "2i", 0.4827, 0.2678, 0.1699], ["O", "2i", 0.0483, 0.9379, 0.2109], ["O", "2i", 0.1906, 0.554, 0.9102], ["O", "2i", 0.3138, 0.3864, 0.8989], ["O", "2i", 0.322, 0.2139, 0.1686], ["O", "2i", 0.4268, 0.8164, 0.8549], ["Cl", "2i", 0.0012, 0.6973, 0.6907], ["Cl", "2i", 0.3985, 0.8247, 0.1443]], "relaxed_in": "r²SCAN+rVV10", "starting_structure": "a measured one from the Crystallography Open Database"}, "ground_state": {"method": "r²SCAN+rVV10", "program": "our DFT code", "energy_above_hull_meV_per_atom": 198, "magnetic_order": "none"}, "notes_on_the_results": {"notes": ["The basins leave out 2% of the cell, where the density is under 0.001 electrons per bohr³."]}, "run_times": {"this_property": ["Our DFT code, r²SCAN+rVV10 single point with Bader charges (78 atoms, 60 k-points): 1.7 min on 16 vCPUs (Intel Xeon)."]}}